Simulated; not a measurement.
{"formula": "SmCuAl", "space_group": "P-62m", "property": "electric field gradients and quadrupole couplings", "method": {"name": "r²SCAN", "program": "our DFT code", "known_error": "In our tests on 74 crystals, 83 quadrupole couplings of various elements lay typically 10% from the measured ones, and within 25% four times in five, though small ones can be far off."}, "notes": ["The gradients are for atoms at rest. Vzz is the tensor's principal value of largest size. A coupling is the size of eQVzz/h, for the isotope's tabulated quadrupole moment Q (Stone, IAEA, INDC(NDS)-0833, 2021). A site's number counts its element's sites in the structure's order.", "In our tests on five metals of lanthanides with 4f in the core, each relaxed in both codes, our DFT code's and VASP's gradients at atoms other than the lanthanide and Pt differed by up to a quarter, and small ones and their asymmetries by more.", "Any hyperfine field from the 4f moments of Sm is left out.", "The remaining notes are on the crystal's structure and ground state.", "Sm is calculated as trivalent, with its 4f electrons held in the core, so their moment and levels are left out. Its PAW file is pslibrary's, regenerated with an added f projector that was set by agreement with VASP."], "caution": "Some of these results are doubtful; see the notes after them.", "values": {"sites": {"Sm": {"Vzz_1e21_V_per_m2": null}, "Cu1": {"Vzz_1e21_V_per_m2": -1.43, "asymmetry": 0.0, "Vzz_axis": "along c", "isotope": "63Cu", "quadrupole_coupling_size_MHz": 7.6, "highest_NQR_line_MHz": 3.8}, "Cu2": {"Vzz_1e21_V_per_m2": 5.26, "asymmetry": 0.0, "Vzz_axis": "along c", "isotope": "63Cu", "quadrupole_coupling_size_MHz": 28.0, "highest_NQR_line_MHz": 14.0}, "Al": {"Vzz_1e21_V_per_m2": 0.68, "asymmetry": 0.2, "isotope": "27Al", "quadrupole_coupling_size_MHz": 2.42, "highest_NQR_line_MHz": 0.72}}}, "structure": {"cell": {"a": 7.132, "c": 4.044}, "sites": [["Sm", "3f", 0.416, 0, 0], ["Cu", "1a", 0, 0, 0], ["Cu", "2d", "1/3", "2/3", 0.5], ["Al", "3g", 0.7706, 0, 0.5]], "relaxed_in": "r²SCAN", "starting_structure": "a calculated one from the Materials Project"}, "ground_state": {"method": "r²SCAN", "program": "our DFT code", "energy_above_hull_meV_per_atom": 0, "magnetic_order_without_4f_moments": "none"}, "notes_on_the_results": {"notes": ["In 10²¹ V/m², Vzz comes out as −3.06 (asymmetry 0.64) at Sm. That isn't given as a value, since the 4f electrons are frozen as a round shell, which leaves out their own gradient.", "By Löwdin's projections, Cu1's d orbitals hold 9.67 electrons, and dxy + dx²−y² − (dxz + dyz)/2 − dz² is +0.03, with z along the axis of Vzz; Cu2's d orbitals hold 9.68 electrons, and dxy + dx²−y² − (dxz + dyz)/2 − dz² is +0.02, with z along the axis of Vzz. These counts move charge from anions to cations, so they compare only between sites with like neighbours, and to about 0.03 electron. A positive imbalance makes Vzz more positive, but uneven p orbitals, which aren't counted, often outweigh it.", "At Al, a coarser mesh of k-points may change the gradient by up to a quarter, or by 0.04 × 10²¹ V/m² where it is small.", "The remaining notes are on the crystal's structure and ground state.", "Learned potentials relaxed some other structures of this formula and put them higher, and DFT didn't calculate them, so one may still be lower."]}, "run_times": {"this_property": ["Our DFT code, r²SCAN single point with electric field gradients (9 atoms, 2,880 k-points): 29 s on 16 vCPUs (AMD EPYC).", "Our DFT code, r²SCAN single point with electric field gradients (9 atoms, 1,296 k-points): 48 s on 4 vCPUs (AMD EPYC).", "Our DFT code, r²SCAN single point (9 atoms, 588 k-points): 68 s on 4 vCPUs (Intel Xeon).", "Together these used 15 vCPU-minutes."]}}